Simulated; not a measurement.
{"formula": "Cu6ScO8Cl", "space_group": "Fm-3m", "property": "magnetic ground state among collinear orders", "method": {"name": "r²SCAN", "program": "dft", "known_error": "On oxides and halides that come out as metals without a U in our tests, it told rightly whether a magnet has a net moment or is an antiferromagnet in 25 of 44, and gave moments to 32 of 38 that have no magnetic order. Its competing phases and elements may have used any of our builds. Put on one zero, their energies agreed within 0.13 meV per atom in nine of ten, but about one magnetic run in fifty ended in another state."}, "notes": ["The moments are spins alone, and a site's is that within a sphere whose radius is about 0.4 of its atom's shortest bond.", "The polarisation is averaged over about 0.1 eV.", "Without a U, r²SCAN can turn an insulating oxide or halide with moments into a metal.", "r²SCAN can give a metal moments that are too large, or that the real one lacks, and can choose the wrong order."], "caution": "Some of these results are doubtful; see the notes after them.", "structure": {"cell": {"a": 9.05}, "sites": [["Cu", "24d", 0, 0.25, 0.25], ["Sc", "4a", 0, 0, 0], ["Cl", "4b", 0.5, 0.5, 0.5], ["O", "32f", 0.141, 0.141, 0.141]], "relaxed_in": "r²SCAN", "starting_structure": "a calculated one, made by putting other elements into a structure from the Materials Project or the Crystallography Open Database and relaxing it with the learned potential PET-OMat"}, "values": {"magnetic_order": "ferrimagnetic", "kind_of_order_is_decided_in_this_method": true, "net_moment_μB_per_formula_unit": 2.0, "magnetisation_T": 0.13, "site_moments_μB": {"Cu": [0.39, -0.54], "O": [0.11, 0.01]}, "spin_polarisation_at_fermi_level_percent": 99, "whole_band_gap_of_the_insulating_spin_eV": 0.38, "list_of_orders": [{"order": "the ground state's order (spins opposed in 1/3 of the Cu–Cu pairs at 3.20 Å and 1/3 at 4.53 Å)", "energy_meV_per_magnetic_atom": -1.4}, {"order": "parallel spins", "energy_meV_per_magnetic_atom": 0}, {"order": "spins opposed in 5/12 of the Cu–Cu pairs at 3.20 Å and half at 4.53 Å", "energy_meV_per_magnetic_atom": 3.7}, {"order": "spins opposed in 2/3 of the Cu–Cu pairs at 3.20 Å and none at 4.53 Å", "energy_meV_per_magnetic_atom": 3.9}]}, "ground_state": {"method": "r²SCAN", "program": "dft", "energy_above_hull_meV_per_atom": 0}, "notes_on_the_results": {"notes": ["By their coarse meshes of k-points, the list's energies can be several meV off.", "Spins are opposed in 1/3 of the Cu–Cu pairs at 3.20 Å and in 1/3 at 4.53 Å.", "This is the lowest state found from 12 collinear starts. The list's distances and energies, per Cu, are from rougher runs with fewer k-points, on the structure relaxed from parallel spins. With the two compared states relaxed and with the full k-points, this state lies 4.5 meV per Cu below parallel spins. The list leaves out further states, from +8.9 up.", "In its magnetic order, a distortion strains the crystal by up to 0.4% and shifts atoms by up to 0.03 Å, which is averaged out in the structure that is given. Before that averaging, 5/6 of Cu has 4 O (2 at 1.88 and 2 at 1.89 Å) and 1/6 has 4 O at 1.92 Å.", "It is a half-metal, with its gap in the minority spin."]}}